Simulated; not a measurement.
{"formula": "Mn(H2PO4)2·4H2O", "space_group": "P-1", "property": "effective masses", "method": {"name": "r²SCAN+U+rVV10 without spin–orbit coupling or phonons, as the bare bands' conductivity masses, averaged over each edge's carriers at 300 K", "program": "The DFT code and BoltzTraP2 26.3.1"}, "notes": ["A carrier's mass is the harmonic mean over directions.", "The distance to the next band is the least at one k-point, among the states within 0.1 eV of the edge.", "The moments are held in their order, which a real crystal may have lost at 300 K. Another order, even of nearly the same energy, can halve or double a heavy mass.", "Values are capped at 50 mₑ. A heavier mass is only rough, and the interpolation's noise can make it far too light.", "These masses can depend strongly on the U, and with the same U two codes differed by a quarter in one of our tests. Real carriers in such a crystal may hop as small polarons, which are left out.", "Coordinates of k are in the reciprocal axes of the conventional cell.", "The remaining notes are on the crystal's structure and ground state.", "In our tests on oxides of divalent Mn or Ni, the gap in r²SCAN with a U was mostly too narrow, by up to 1.8 eV.", "r²SCAN+U+rVV10 can choose the wrong magnetic order, or give one to a crystal that really has none."], "caution": "Some of these results are doubtful; see the notes after them.", "values": {"electron_mass_mₑ": 0.5, "electron_masses_by_direction_mₑ": {"at 13° from [1−1−1]": 0.51, "across that direction": 0.5}, "electron_density_of_states_mass_mₑ": 0.5, "effective_density_of_conduction_states_at_300_K_per_cm3": 8.9e+18, "conduction_bottom_at": "Γ", "distance_to_the_next_conduction_band_of_its_spin_eV": 1.24, "hole_mass_mₑ": "over 50", "hole_masses_by_direction_mₑ": {"at 2° from c": "over 50", "at 20° from a": "over 50", "at 19° from the normal to the ac plane": "over 50"}, "hole_density_of_states_mass_mₑ": 25, "effective_density_of_valence_states_at_300_K_per_cm3": 3.1e+21, "valence_top_at": "zone-boundary point k = (0.5, 0, 0)", "distance_to_the_next_valence_band_of_its_spin_eV": 0.13}, "structure": {"cell": {"a": 7.584, "b": 7.771, "c": 9.146, "alpha": 67.3, "beta": 85.52, "gamma": 73.4}, "sites": [["Mn", "2i", 0.1455, 0.2277, 0.2985], ["H", "2i", 0.0088, 0.3235, 0.8046], ["H", "2i", 0.1711, 0.6272, 0.5056], ["H", "2i", 0.1806, 0.7327, 0.8765], ["H", "2i", 0.2121, 0.8716, 0.0944], ["H", "2i", 0.3042, 0.0385, 0.0689], ["H", "2i", 0.3252, 0.994, 0.8557], ["H", "2i", 0.3289, 0.4432, 0.388], ["H", "2i", 0.3553, 0.5001, 0.6027], ["H", "2i", 0.3434, 0.8153, 0.4405], ["H", "2i", 0.413, 0.426, 0.2317], ["H", "2i", 0.4846, 0.7398, 0.134], ["H", "2i", 0.4793, 0.945, 0.3805], ["P", "2i", 0.091, 0.1009, 0.6959], ["P", "2i", 0.2454, 0.4313, 0.9161], ["O", "2i", 0.0242, 0.7945, 0.1946], ["O", "2i", 0.0441, 0.9099, 0.747], ["O", "2i", 0.0548, 0.2319, 0.5242], ["O", "2i", 0.0718, 0.4939, 0.8149], ["O", "2i", 0.263, 0.6077, 0.9521], ["O", "2i", 0.2656, 0.2567, 0.0694], ["O", "2i", 0.3007, 0.0618, 0.7385], ["O", "2i", 0.3048, 0.5822, 0.4954], ["O", "2i", 0.3215, 0.9159, 0.0516], ["O", "2i", 0.3462, 0.365, 0.3219], ["O", "2i", 0.3514, 0.9492, 0.4042], ["O", "2i", 0.4146, 0.3842, 0.8112]], "relaxed_in": "r²SCAN+U+rVV10 (U = 1.7 eV on Mn)", "starting_structure": "a calculated one from the Materials Cloud three-dimensional crystals database, as copied in the data set Massive Atomic Diversity"}, "ground_state": {"method": "r²SCAN+U+rVV10", "program": "dft", "energy_above_hull_meV_per_atom": 0, "magnetic_order": "antiferromagnetic"}, "notes_on_the_results": {"notes": ["The valence band comes within 0.02 eV of its top at Γ too.", "Holes, whose edge lies at the zone-boundary point k = (0.5, 0, 0): 180 mₑ at 2° from c, 990 at 20° from a and 3300 at 19° from the normal to the ac plane, with a harmonic mean of 440. Their band comes within 0.02 eV of that edge at Γ, where the gap counts as direct. Their density-of-states mass, with all bands and valleys, is 25.0 mₑ. At the edge's own wavevector, the next band of its spin lies 0.18 eV lower. Among the states within 0.1 eV of the edge, that vertical distance falls to about 0.13 eV."], "on_the_method": {"known_error": "We have no test on magnets or on bands as narrow as its holes', whose masses depend strongly on the functional and the U, and whose real carriers often hop as small polarons."}}, "run_times": {"this_property": ["r²SCAN+U+rVV10 single point with band energies, 6 runs (54 atoms, 100 k-points, spin-polarised): from 90 s (bands at 1 k-point) to 4.5 min (bands at 320 k-points) on 16 vCPUs (AMD EPYC), summing to 19 min.", "BoltzTraP2, band interpolation and Boltzmann transport (54 atoms, 6 bands, 429 irreducible k-points): 7 s on 4 vCPUs (AMD EPYC).", "Together these used 5.2 vCPU-hours."]}}